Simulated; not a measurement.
{"formula": "InGa3As4", "space_group": "P-43m", "property": "Seebeck coefficient against doping and temperature", "of": {"carriers": "electrons"}, "method": {"name": "Boltzmann equation at a constant relaxation time, on HSE06's bands with spin–orbit coupling, as our own script fitted them to its levels and r²SCAN's", "program": "The DFT code and BoltzTraP2 26.3.1", "known_error": "In our tests on 16 doped crystals with gaps under 1 eV in r²SCAN, it missed 66 measured coefficients by 20 μV/K in the median, and nine in ten by under 70."}, "notes": ["BoltzTraP2 interpolated the bands from 81 k-points that symmetry leaves distinct, and misses further points near the edges by about 1 meV.", "Each mass is that of one parabolic band with as many electrons and the same conductivity or Seebeck coefficient.", "While one sign of carrier conducts, the coefficient depends on how the relaxation time changes with energy, and not on its length. The second set of values has scattering in proportion to the density of states, which in doped crystals missed measurements by more, nearly always falling short, and sometimes had the wrong sign.", "Doping only moves the Fermi level in the static crystal's bands, which is crude at 10²¹ per cm³. Phonon drag and polarons are left out, and whether the crystal can be so doped or so heated isn't calculated."], "caution": "Some of these results are doubtful; see the notes after them.", "structure": {"cell": {"a": 5.757}, "sites": [["In", "1a", 0, 0, 0], ["Ga", "3c", 0, 0.5, 0.5], ["As", "4e", 0.2596, 0.2596, 0.2596]], "relaxed_in": "r²SCAN+rVV10", "starting_structure": "an ordered model of a disordered alloy, made by putting other elements into a structure from the Materials Project or the Crystallography Open Database and relaxing it with the learned potential PET-OMat"}, "values": {"net_doping_per_cm3": [1e+18, 1e+19, 1e+20, 1e+21], "seebeck_coefficient_microvolt_per_K": {"300 K": [-146, -44, null, null], "600 K": [-230, -89, null, null], "900 K": [-294, -141, null, null]}, "seebeck_coefficient_with_scattering_by_density_of_states_microvolt_per_K": {"300 K": [-97, -13, null, null], "600 K": [-168, -33, null, null], "900 K": [-218, -58, null, null]}, "conductivity_over_relaxation_time_1e18_per_ohm_m_s": {"300 K": [0.43, 3.1, null, null], "600 K": [0.38, 3.0, null, null], "900 K": [0.33, 2.7, null, null]}, "undoped_seebeck_coefficient_microvolt_per_K": {"600 K": -545, "900 K": -348}, "undoped_seebeck_coefficient_with_scattering_by_density_of_states_microvolt_per_K": {"600 K": -728, "900 K": -475}, "undoped_conductivity_over_relaxation_time_1e18_per_ohm_m_s": {"600 K": 0.00055, "900 K": 0.018}, "undoped_carriers_of_each_sign_per_cm3": {"600 K": 1200000000000000.0, "900 K": 4.5e+16}, "fermi_level_above_the_conduction_band_bottom_eV": {"300 K": [0.05, 0.24, null, null], "600 K": [0.01, 0.22, null, null], "900 K": [-0.06, 0.19, null, null]}, "conductivity_mass_in_electron_masses": {"300 K": [0.066, 0.09, null, null], "600 K": [0.074, 0.094, null, null], "900 K": [0.085, 0.1, null, null]}, "seebeck_mass_in_electron_masses": {"300 K": [0.058, 0.069, null, null], "600 K": [0.062, 0.073, null, null], "900 K": [0.07, 0.086, null, null]}, "highest_power_factor_over_relaxation_time_1e10_W_per_m_K2_s": {"300 K": 0.91, "600 K": 5.6, "900 K": 17}, "doping_at_that_power_factor_per_cm3": {"300 K": 1e+18, "600 K": 6e+19, "900 K": 7e+19}, "seebeck_coefficient_at_that_power_factor_microvolt_per_K": {"300 K": -136, "600 K": -73, "900 K": -118}, "with_a_coefficient_of_at_least_100_microvolt_per_K": {"highest_power_factor_over_relaxation_time_1e10_W_per_m_K2_s": {"600 K": 2.5}, "doping_at_that_power_factor_per_cm3": {"600 K": 4e+18}, "seebeck_coefficient_at_that_power_factor_microvolt_per_K": {"600 K": -132}}, "gap_of_these_bands_eV": 0.89}, "ground_state": {"method": "r²SCAN+rVV10", "program": "dft", "energy_above_hull_meV_per_atom": 20, "magnetic_order": "none"}, "notes_on_the_results": {"notes": ["The bands are r²SCAN's, corrected by a fit to HSE06's own levels at 34 k-points. Near the edges the fit misses a point that is left out of it by about 1 meV, on average.", "The bands have a gap of 0.89 eV, against a gap of 0.53 eV in r²SCAN with spin–orbit coupling. HSE06 was made self-consistent on a thin k-mesh, which can widen a narrow gap by about 0.05 eV.", "Within 0.3 eV of their bottom, the conduction bands have minima at Γ (one valley).", "The undoped values hang on the gap, and the coefficient above all on the assumption that electrons and holes have the same relaxation time. At 600 and 900 K they hold only for a perfect crystal, since a real one's defects can outnumber so few carriers. At 300 K the gap is too wide for the sums to give them.", "A null Seebeck coefficient at one doping is where the Fermi level would lie over 0.5 eV beyond the gap, which wasn't calculated.", "The highest power factor is sought among the dopings of 10¹⁷ to 10²¹ per cm³ that give the coefficient the carriers' own sign, and leave the Fermi level within 0.5 eV of the gap. At 600 and 900 K it is still rising at one of those limits. At 600 K its coefficient is under 100 μV/K in size, so the carriers' own conduction of heat would leave a poor thermoelectric.", "The remaining notes are on the crystal's structure and ground state.", "At its size, the gap in r²SCAN+rVV10 is typically 20 to 40% too narrow, by our tests, and can be under half the real one."]}, "run_times": {"this_property": ["r²SCAN single point, 2 runs (8 atoms): 5 s (54 k-points) and 7 s (256 k-points) on 4 vCPUs (AMD EPYC).", "r²SCAN single point with band energies, 2 runs (8 atoms, 128 k-points): 5 s (bands at 2 k-points) and 11 s (bands at 48 k-points) on 4 vCPUs (AMD EPYC).", "r²SCAN+SOC single point with band energies, 3 runs (8 atoms, 5×5×5 k-mesh): from 11 s (bands at 19 k-points) to 23 s (bands at 59 k-points) on 16 vCPUs (AMD EPYC), summing to 55 s.", "r²SCAN+SOC single point with band energies, 2 runs (8 atoms, 5×5×5 k-mesh): 16 s (bands at 8 k-points) and 20 s (bands at 4 k-points) on 4 vCPUs (AMD EPYC).", "Gaussian-process model of a hybrid's correction to the bands, 3 runs: 2 s each on 4 vCPUs (AMD EPYC), summing to 6 s.", "HSE06+SOC single point with band energies, 2 runs (8 atoms, 3×3×3 k-mesh, light settings): 1.9 min (bands at 12 k-points) and 3.5 min (bands at 18 k-points) on 16 vCPUs (AMD EPYC).", "BoltzTraP2, band interpolation and Boltzmann transport (8 atoms, 14 bands, 81 irreducible k-points): 10 s on 4 vCPUs (AMD EPYC).", "BoltzTraP2, band interpolation and search for valleys (8 atoms, 14 bands, 81 irreducible k-points): 9 s on 4 vCPUs (AMD EPYC).", "Together these used 1.8 vCPU-hours."]}}